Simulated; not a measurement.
{"material": "amorphous Sm₀.₉Ti₀.₁O₁.₃₃N₀.₁₅ on 4H-SiC", "family": "amorphous insulators on GaN and silicon carbide", "design": {"channel": "4H-SiC", "host": "Sm", "guest": "Ti", "share": 0.1, "nitrogen": 0.1}, "what": "one cell of amorphous Sm₀.₉Ti₀.₁O₁.₃₃N₀.₁₅", "formula": "Sm36Ti4N6O53", "method": "Quenched from the melt with the learned potential PET-MAD, which also gave the vibrations, and relaxed with its cell in r²SCAN (our DFT code). The gap with vibrations is from one snapshot, so its difference from the gap at rest is noisy. A gap is at Γ. It passes over one filled level for every 20 anions, and up to as many empty ones that are spread over fewer than ten atoms. The optical permittivity is from r²SCAN in VASP.", "check_against_measurements": {"summary": "Barriers for holes were compared with 18 photoemission values from three groups, mostly of simple oxides on GaN. A change of insulator within one group's values was 0.63 eV off, against 1.03 eV for predicting no change, but among the metal oxides alone it was hardly better than predicting no change. Barriers for electrons failed the same check (1.6 eV off, no better than no change), and oxynitrides, the interface's own dipole and the other properties are unchecked.", "properties": {"barrier for holes": {"bar": "missed, with an error in a change of 0.63 eV, where 0.5 was allowed and predicting no change gives 1.03", "least_change_taken_as_resolved": "0.65 eV"}}, "failed": {"barrier for electrons": "an error in a change of 1.63 eV, against a bar of 0.50 and 1.60 for predicting no change"}}, "known_limit": "Against 12 measured cases on GaN and SiC, ten of this method's conduction edges were within about 0.8 eV, as often high as low. MgO's was about 3 eV too low, and that of an oxide of Al and Ti 1.5 eV too high. So a change in the barrier for electrons between insulators was no better than predicting none. Where our DFT code holds a lanthanide's 4f shell in the core, it uses pslibrary's PAW files with an added f projector. That projector was set by agreement with VASP, so a repeat in VASP isn't wholly independent.", "caveats": ["The learned potential treated Sm as Y. DFT has Sm with its 4f shell in the core, so the edges leave out any 4f levels.", "By our own rule, a cell is partly crystallised if its cations' strongest Bragg peak is over half a perfect crystal's. Glassy ones have 0.15 to 0.4 of it, and some lie between.", "The hybrid's gaps of these glasses can miss those of real films by about 2 eV either way. Silica's is 9.9 eV against a measured 8.9 (Afanas'ev and Stesmans, 2000), and MgO's barriers on GaN are 2.3 eV for holes and 0.1 for electrons, against a measured 1.2 and 2.8 (Supardan and colleagues, 2019)."], "quench_ps": 14.4, "partly_crystallised": true, "density_g_cm3": 6.731, "optical_permittivity_zz": 4.221, "gap_ev": {"r2scan": 2.989, "hse06": 3.718, "dielectric_dependent_pbe0": 4.347, "dielectric_dependent_pbe0_with_vibrations": 4.649}, "cations": {"Sm": {"anions_around": 5.861, "median_bond_angstrom": 2.348}, "Ti": {"anions_around": 4.5, "median_bond_angstrom": 1.875}}, "largest_force_left_ev_angstrom": 0.055, "structure_from_learned_potential": {"lattice_angstrom": [[11.484, 0.0, 0.0], [0.0, 11.484, 0.0], [0.0, 0.0, 11.484]], "sites_fractional": [["O", 0.7337, 0.7644, 0.8973], ["Sm", 0.6983, 0.3749, 0.811], ["Sm", 0.2889, 0.0738, 0.002], ["O", 0.416, 0.4489, 0.5945], ["O", 0.9277, 0.1066, 0.4408], ["Ti", 0.8649, 0.42, 0.0445], ["O", 0.2291, 0.4812, 0.1483], ["Sm", 0.9465, 0.2451, 0.3029], ["Ti", 0.1303, 0.7662, 0.8392], ["O", 0.3769, 0.7462, 0.2205], ["Sm", 0.5426, 0.1202, 0.7953], ["O", 0.8254, 0.3183, 0.4145], ["O", 0.9916, 0.7133, 0.3342], ["O", 0.8872, 0.0906, 0.7026], ["N", 0.9876, 0.5155, 0.0792], ["Sm", 0.1557, 0.4896, 0.9655], ["O", 0.0918, 0.3662, 0.3237], ["O", 0.7722, 0.5198, 0.9602], ["Sm", 0.5711, 0.8076, 0.7768], ["O", 0.7707, 0.8297, 0.3463], ["O", 0.4707, 0.6779, 0.6926], ["Sm", 0.4856, 0.1079, 0.2322], ["O", 0.2438, 0.8933, 0.8906], ["O", 0.8746, 0.0533, 0.954], ["Sm", 0.0121, 0.9634, 0.0689], ["O", 0.9572, 0.8457, 0.5622], ["O", 0.5842, 0.7843, 0.4906], ["N", 0.2881, 0.1158, 0.31], ["Sm", 0.6529, 0.4248, 0.2817], ["Sm", 0.7913, 0.2003, 0.5699], ["Sm", 0.0151, 0.4754, 0.7177], ["Sm", 0.8975, 0.6864, 0.9641], ["O", 0.1886, 0.9084, 0.1357], ["O", 0.0337, 0.6109, 0.8451], ["O", 0.4674, 0.9488, 0.7039], ["O", 0.4211, 0.1285, 0.5391], ["O", 0.3534, 0.3889, 0.362], ["Sm", 0.7886, 0.0181, 0.3208], ["O", 0.4344, 0.9643, 0.0865], ["O", 0.6828, 0.0757, 0.4651], ["O", 0.0843, 0.3421, 0.8375], ["Sm", 0.255, 0.2936, 0.2365], ["Sm", 0.7559, 0.1667, 0.0451], ["O", 0.6251, 0.247, 0.6673], ["Sm", 0.8306, 0.4867, 0.5], ["Sm", 0.5584, 0.7737, 0.3029], ["Sm", 0.0276, 0.0206, 0.5775], ["O", 0.8649, 0.3036, 0.9339], ["Sm", 0.3718, 0.5573, 0.2591], ["Sm", 0.0945, 0.7252, 0.5106], ["O", 0.6637, 0.0395, 0.1708], ["Sm", 0.9965, 0.1716, 0.8552], ["O", 0.2158, 0.6077, 0.3865], ["O", 0.208, 0.2535, 0.5429], ["Sm", 0.2806, 0.9739, 0.722], ["Sm", 0.7769, 0.7912, 0.5411], ["O", 0.9052, 0.7913, 0.127], ["N", 0.9977, 0.8423, 0.8924], ["O", 0.5334, 0.5922, 0.3478], ["O", 0.131, 0.1041, 0.7239], ["Sm", 0.8248, 0.9347, 0.8155], ["Sm", 0.5529, 0.5948, 0.5413], ["O", 0.1067, 0.1197, 0.0036], ["Sm", 0.226, 0.442, 0.4989], ["N", 0.355, 0.138, 0.8323], ["Sm", 0.3268, 0.7957, 0.0372], ["O", 0.5608, 0.2635, 0.3123], ["Sm", 0.506, 0.303, 0.5002], ["Sm", 0.28, 0.915, 0.3027], ["Ti", 0.8505, 0.7199, 0.2587], ["Sm", 0.2423, 0.272, 0.7468], ["Sm", 0.6076, 0.6104, 0.0054], ["Sm", 0.6132, 0.8958, 0.0448], ["N", 0.2107, 0.9674, 0.4949], ["O", 0.7028, 0.901, 0.6668], ["O", 0.2453, 0.6569, 0.922], ["O", 0.8125, 0.566, 0.302], ["Sm", 0.5401, 0.9699, 0.5269], ["O", 0.6413, 0.4342, 0.4765], ["O", 0.4974, 0.759, 0.9557], ["Sm", 0.3714, 0.5422, 0.7679], ["O", 0.9084, 0.0912, 0.1925], ["N", 0.6175, 0.2477, 0.9313], ["O", 0.8026, 0.3315, 0.1661], ["O", 0.523, 0.4825, 0.1273], ["Sm", 0.071, 0.5434, 0.2582], ["O", 0.4713, 0.9453, 0.3444], ["O", 0.6456, 0.9868, 0.8884], ["O", 0.6674, 0.7338, 0.1493], ["O", 0.3124, 0.401, 0.8905], ["Ti", 0.2737, 0.1193, 0.4711], ["O", 0.3745, 0.2205, 0.1051], ["O", 0.5441, 0.4886, 0.8624], ["Sm", 0.4638, 0.3479, 0.9917], ["O", 0.2034, 0.4765, 0.6843], ["O", 0.8514, 0.3777, 0.6672], ["O", 0.739, 0.6208, 0.5994], ["O", 0.1666, 0.7875, 0.6869], ["O", 0.0177, 0.549, 0.5369]]}, "structure_after_r2scan": {"lattice_angstrom": [[11.869, 0.097, -0.224], [0.097, 11.585, -0.295], [-0.224, -0.295, 11.741]], "sites_fractional": [["O", 0.7439, 0.7817, 0.8916], ["Sm", 0.6954, 0.3824, 0.8062], ["Sm", 0.2984, 0.0695, 0.9883], ["O", 0.4049, 0.4508, 0.5859], ["O", 0.9241, 0.1171, 0.4416], ["Ti", 0.8593, 0.424, 0.0437], ["O", 0.2163, 0.4678, 0.1479], ["Sm", 0.9385, 0.2531, 0.3034], ["Ti", 0.1287, 0.7646, 0.8449], ["O", 0.3837, 0.7327, 0.2138], ["Sm", 0.5551, 0.1193, 0.7918], ["O", 0.8123, 0.3277, 0.4112], ["O", 0.9813, 0.7158, 0.3343], ["O", 0.9003, 0.1049, 0.7056], ["N", 0.977, 0.5215, 0.078], ["Sm", 0.1545, 0.4903, 0.9653], ["O", 0.0877, 0.3677, 0.3253], ["O", 0.7663, 0.5224, 0.9598], ["Sm", 0.5818, 0.794, 0.7645], ["O", 0.7645, 0.8272, 0.3482], ["O", 0.4466, 0.6903, 0.6831], ["Sm", 0.4876, 0.0997, 0.2328], ["O", 0.2463, 0.8889, 0.8865], ["O", 0.8971, 0.0603, 0.9568], ["Sm", 0.0217, 0.9665, 0.0805], ["O", 0.9558, 0.8619, 0.5671], ["O", 0.5823, 0.7854, 0.4909], ["N", 0.2879, 0.1034, 0.3172], ["Sm", 0.6526, 0.4191, 0.285], ["Sm", 0.7903, 0.2071, 0.5681], ["Sm", 0.0161, 0.4764, 0.7142], ["Sm", 0.8957, 0.6909, 0.9695], ["O", 0.1989, 0.8984, 0.1351], ["O", 0.0341, 0.6149, 0.8481], ["O", 0.4715, 0.9436, 0.7093], ["O", 0.4114, 0.1313, 0.5517], ["O", 0.3416, 0.3727, 0.3546], ["Sm", 0.7938, 0.0141, 0.3167], ["O", 0.4456, 0.9605, 0.0756], ["O", 0.6827, 0.0718, 0.4592], ["O", 0.092, 0.3439, 0.8332], ["Sm", 0.2344, 0.2677, 0.22], ["Sm", 0.7577, 0.1628, 0.0371], ["O", 0.6246, 0.2443, 0.6623], ["Sm", 0.8188, 0.4996, 0.5075], ["Sm", 0.5633, 0.7631, 0.2989], ["Sm", 0.0334, 0.038, 0.5788], ["O", 0.8744, 0.3077, 0.9357], ["Sm", 0.3672, 0.5395, 0.2547], ["Sm", 0.0899, 0.729, 0.5105], ["O", 0.6678, 0.042, 0.1694], ["Sm", 0.0134, 0.1763, 0.8683], ["O", 0.2127, 0.6069, 0.3866], ["O", 0.1855, 0.234, 0.5371], ["Sm", 0.2831, 0.9423, 0.7074], ["Sm", 0.776, 0.7988, 0.542], ["O", 0.898, 0.8058, 0.137], ["N", 0.0056, 0.8434, 0.9028], ["O", 0.5314, 0.5832, 0.3468], ["O", 0.1503, 0.0946, 0.7417], ["Sm", 0.8374, 0.9419, 0.8142], ["Sm", 0.5392, 0.5972, 0.54], ["O", 0.1259, 0.1404, 0.0369], ["Sm", 0.217, 0.4325, 0.4881], ["N", 0.3792, 0.165, 0.8502], ["Sm", 0.3387, 0.7928, 0.0332], ["O", 0.5615, 0.261, 0.3172], ["Sm", 0.5005, 0.3014, 0.4977], ["Sm", 0.2833, 0.8978, 0.3069], ["Ti", 0.8413, 0.7209, 0.257], ["Sm", 0.2502, 0.2691, 0.7412], ["Sm", 0.5969, 0.5937, 0.0107], ["Sm", 0.6298, 0.8901, 0.0378], ["N", 0.2158, 0.9601, 0.5008], ["O", 0.6997, 0.9181, 0.6666], ["O", 0.2428, 0.6569, 0.9187], ["O", 0.7986, 0.5783, 0.3139], ["Sm", 0.5415, 0.9756, 0.5285], ["O", 0.6351, 0.4347, 0.4872], ["O", 0.5087, 0.7535, 0.9454], ["Sm", 0.3613, 0.549, 0.764], ["O", 0.91, 0.0914, 0.1938], ["N", 0.6268, 0.2589, 0.9256], ["O", 0.8041, 0.3399, 0.1634], ["O", 0.5144, 0.4737, 0.1267], ["Sm", 0.0658, 0.5442, 0.2582], ["O", 0.4723, 0.9373, 0.3425], ["O", 0.6732, 0.0093, 0.9051], ["O", 0.6802, 0.7251, 0.1468], ["O", 0.3106, 0.4103, 0.8862], ["Ti", 0.272, 0.1117, 0.4737], ["O", 0.3794, 0.2127, 0.1113], ["O", 0.5372, 0.4913, 0.8484], ["Sm", 0.4554, 0.3291, 0.9809], ["O", 0.1994, 0.466, 0.6769], ["O", 0.8476, 0.3866, 0.6628], ["O", 0.7206, 0.6385, 0.618], ["O", 0.1611, 0.7776, 0.6929], ["O", 0.0085, 0.5576, 0.5374]]}, "run_times": ["r²SCAN and HSE06 on the channel's crystal in our DFT code (8 atoms): 8 s on 16 vCPUs (Intel Xeon).", "melt, quench and vibrations of the glass with PET-MAD, 6 runs (99 atoms): 1,243 to 2,421 s each on 4 vCPUs (AMD EPYC, Intel Xeon).", "r²SCAN relaxation of the glass in our DFT code, 6 runs (99 atoms): 247 to 1,039 s each on 16 vCPUs (AMD EPYC, Intel Xeon).", "levels of the glass in our DFT code, once with HSE06 and twice with dielectric-dependent PBE0, 6 runs (99 atoms): 395 to 1,073 s each on 16 vCPUs (Intel Xeon).", "melt and quench of the insulator on the channel with PET-MAD, 10 runs (271 atoms): 730 to 1,606 s each on 16 vCPUs (AMD EPYC, Intel Xeon).", "r²SCAN relaxation of the stack in our DFT code, 10 runs (367 atoms): 254 to 468 s each on 16 vCPUs (AMD EPYC, Intel Xeon)."]}